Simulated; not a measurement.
{"formula": "Sc3Cu4Si2", "space_group": "P-62m", "property": "relaxed structure and formation energy", "method": {"name": "r²SCAN", "program": "dft", "known_error": "On alloys and other crystals with few anions or none in our tests, it missed measured formation enthalpies by 0.05 eV per atom and volumes by 1.5% on average. Its competing phases and elements may have used any of our builds. Put on one zero, their energies agreed within 0.13 meV per atom in nine of ten, but about one magnetic run in fifty ended in another state."}, "notes": ["A learned potential took the relaxation's first steps, and DFT finished it. No distortion of lower symmetry was looked for, except any that an order of spins or orbitals brings, so the crystal may be unstable against one.", "The hull is built from a list of measured and predicted phases of these elements, in the same method. Most of those were relaxed by a learned potential and then loosely by DFT, which in a few left the potential's cell as it was.", "In our tests the cohesive energies of 22 transition metals missed by 0.4 eV per atom on average, and a compound carries its elements' errors in proportion.", "The states at the Fermi level are averaged over about 0.1 eV.", "A label such as Cu1 counts that element's sites, in the structure's order.", "The formation energy is relative to hcp Sc (ferromagnetic in r²SCAN, unlike the real metal; the moments lower that metal by about 40 meV per Sc atom), fcc Cu and diamond Si.", "Our list of phases has no other structure of this formula, so none was compared."], "values": {"formation_energy_eV_per_atom": -0.542, "energy_above_hull_meV_per_atom": 3, "cohesive_energy_eV_per_atom": 4.65, "band_gap_eV": 0.0, "states_at_fermi_level_per_eV_per_atom": 0.48, "unenhanced_sommerfeld_coefficient_mJ_per_K2_per_mol_of_atoms": 1.13, "density_g_per_cm3": 5.33, "volume_Å3_per_atom": 15.4, "magnetic_order": "none", "dimensions_of_bonding": 3, "is_polar": false, "nearest_neighbours_Å": {"Cu–Si": 2.46, "Cu–Cu": 2.51, "Sc–Cu": 2.64}, "neighbours": {"Sc": "7 Cu (1 at 2.64, 2 at 2.94 and 4 at 3.02 Å), 4 Si at 2.75 Å and 4 Sc at 3.34 Å", "Cu1": "6 Cu at 2.51 Å and 3 Sc at 2.64 Å", "Cu2": "2 Si at 2.46 Å, 4 Cu (2 at 2.51 and 2 at 2.71 Å) and 6 Sc (2 at 2.94 and 4 at 3.02 Å)", "Si": "3 Cu at 2.46 Å and 6 Sc at 2.75 Å"}, "shortest_distances_of_other_pairs_Å": {"Si–Si": 3.69}, "lowest_mixture_of_other_formulas": [{"formula": "ScCuSi", "space_group": "P-62m", "share_of_atoms": 0.667, "formation_energy_eV_per_atom": -0.696, "structure_is_from": "the Materials Project"}, {"formula": "ScCu2", "space_group": "I4/mmm", "share_of_atoms": 0.333, "formation_energy_eV_per_atom": -0.245, "structure_is_from": "the Materials Project"}], "energy_above_that_mixture_meV_per_atom": 3}, "structure": {"cell": {"a": 6.391, "c": 3.918}, "sites": [["Sc", "3f", 0.4124, 0, 0], ["Cu", "1a", 0, 0, 0], ["Cu", "3g", 0.755, 0, 0.5], ["Si", "2d", "1/3", "2/3", 0.5]], "relaxed_in": "r²SCAN", "before_relaxation": {"source": "a calculated one from the Alexandria database", "space_group": "P-62m", "cell": {"a": 6.448, "c": 3.924}, "sites": [["Sc", "3f", 0.4147, 0, 0], ["Cu", "1a", 0, 0, 0], ["Cu", "3g", 0.7533, 0, 0.5], ["Si", "2d", "1/3", "2/3", 0.5]]}}, "notes_on_the_results": {"notes": ["The relaxed crystal is itself among the listed phases, one from Alexandria.", "No lower state came from starting with parallel or opposed spins."]}, "run_times": {"relaxation_and_ground_state": ["The learned potential PET-MAD, first guess at the structure, which DFT may not use (9 atoms): 15 s on 4 vCPUs (AMD EPYC).", "r²SCAN single point, 9 runs: from 7 s (9 atoms, 360 k-points, light settings) to 28 s (9 atoms, 324 k-points, spin-polarised, light settings) on 4 vCPUs (AMD EPYC), summing to 2.5 min.", "r²SCAN single point, 3 runs (18 atoms, spin-polarised, light settings): from 19 s (162 k-points) to 23 s (180 k-points) on 16 vCPUs (AMD EPYC), summing to 63 s.", "r²SCAN relaxation (9 atoms, 360 k-points, 5 steps): 20 s on 4 vCPUs (AMD EPYC).", "r²SCAN relaxation (9 atoms, 832 k-points, 4 steps): 12 s on 16 vCPUs (AMD EPYC).", "r²SCAN single point with band energies (9 atoms, 360 k-points, bands at 168 k-points): 12 s on 16 vCPUs (AMD EPYC).", "Together these used 36 vCPU-minutes."]}}